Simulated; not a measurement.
{"formula": "K2NaV5O14·5H2O", "space_group": "P-1", "property": "refractive index and optical absorption", "method": {"name": "r²SCAN by independent particles, moved to HSE06's gap, without excitons, local fields, phonons or spin–orbit coupling", "program": "dft", "known_error": "In our tests on 54 crystals with direct gaps over 1.2 eV, it missed the refractive index measured below the gap by 3% on average, while Abbe numbers were about a quarter too high, and absorption near the edge was often only half the measured."}, "notes": ["The onsets share the error of HSE06's gap. In our tests on 25 oxides of early transition metals to which it gave 2 to 4 eV, HSE06 missed the measured gap, mostly an edge of absorption, by 0.4 eV on average, and was usually too wide.", "The remaining notes are on the crystal's structure and ground state.", "In a chromate or an alkali metal's vanadate, the gap in r²SCAN can be too wide, as four were by 15 to 23% in our tests."], "caution": "The crystal's structure or ground state is in some doubt; see the notes after the results.", "values": {"refractive_index_at_long_wavelengths": 1.93, "electronic_permittivity": 3.71, "refractive_index_at_589_nm": 2.0, "refractive_index_at_589_nm_by_polarisation": {"at 17° from a": 1.98, "at 50° from c": 2.0, "at 38° from b": 2.02}, "birefringence_at_long_wavelengths": 0.031, "birefringence_at_589_nm": 0.038, "abbe_number": 17, "onset_of_direct_absorption_at_1_per_μm_eV": 3.75, "onset_above_band_gap_eV": 0.01, "onset_of_direct_absorption_at_10_per_μm_eV": 3.83, "direct_absorption_at_589_nm_per_μm": 0, "efficiency_of_an_ideal_solar_cell_0.5_μm_thick_by_direct_absorption_percent": 0.4}, "structure": {"cell": {"a": 8.655, "b": 10.466, "c": 11.11, "alpha": 70.38, "beta": 87.69, "gamma": 63.53}, "sites": [["K", "2i", 0.1928, 0.2211, 0.4809], ["K", "2i", 0.2268, 0.7873, 0.938], ["Na", "2i", 0.0791, 0.3356, 0.1281], ["V", "2i", 0.1616, 0.7955, 0.272], ["V", "2i", 0.3084, 0.5118, 0.5144], ["V", "2i", 0.3725, 0.7925, 0.4939], ["V", "2i", 0.4697, 0.2252, 0.7631], ["V", "2i", 0.4689, 0.4945, 0.2601], ["O", "2i", 0.0307, 0.0931, 0.802], ["O", "2i", 0.0363, 0.8026, 0.7152], ["O", "2i", 0.031, 0.4891, 0.2493], ["O", "2i", 0.1067, 0.171, 0.0233], ["O", "2i", 0.1184, 0.6444, 0.4213], ["O", "2i", 0.1678, 0.8786, 0.3946], ["O", "2i", 0.2137, 0.4862, 0.9891], ["O", "2i", 0.2447, 0.6357, 0.2064], ["O", "2i", 0.2631, 0.3886, 0.6388], ["O", "2i", 0.2966, 0.872, 0.1763], ["O", "2i", 0.3166, 0.6325, 0.6114], ["O", "2i", 0.3459, 0.1749, 0.2632], ["O", "2i", 0.3382, 0.9, 0.5768], ["O", "2i", 0.3854, 0.1335, 0.8619], ["O", "2i", 0.3946, 0.3825, 0.4176], ["O", "2i", 0.431, 0.6196, 0.3957], ["O", "2i", 0.4422, 0.3806, 0.8248], ["O", "2i", 0.4827, 0.8607, 0.3643], ["O", "2i", 0.4987, 0.6137, 0.824], ["H", "2i", 0.0154, 0.0881, 0.3331], ["H", "2i", 0.1599, 0.1808, 0.9447], ["H", "2i", 0.0736, 0.4554, 0.7171], ["H", "2i", 0.0976, 0.5458, 0.2372], ["H", "2i", 0.1344, 0.7525, 0.673], ["H", "2i", 0.1828, 0.066, 0.0788], ["H", "2i", 0.2849, 0.4446, 0.9278], ["H", "2i", 0.3001, 0.456, 0.0599], ["H", "2i", 0.4045, 0.0635, 0.293], ["H", "2i", 0.4373, 0.2036, 0.2651]], "relaxed_in": "r²SCAN", "starting_structure": "a calculated one from the Materials Project"}, "ground_state": {"method": "r²SCAN", "program": "dft", "energy_above_hull_meV_per_atom": 8, "magnetic_order": "none"}, "notes_on_the_results": {"notes": ["Every transition is moved up by 1.13 eV, which makes the least direct gap 3.74 eV, as in HSE06. That is also its band gap.", "The transition across r²SCAN's least direct gap, at Γ, is weak: its Kane energy 2|p|²/m is 0.03 eV, as a mean over polarisations. Several states lie at each end, and the Kane energy is summed over those at one end. The first transition at that point whose mean Kane energy is 1 eV or more lies 1.70 eV higher. But absorption is strong just above that gap, so the transition across the least direct gap doesn't describe the edge.", "Some polarisation reaches 1 per μm at 3.74 eV, and at 4.07 eV all of them do, a spread of 0.33 eV. The first polarisation lies at 34° from b and the last at 38° from a, 88° apart.", "Up to 11 eV, the mean ε₂, smoothed by 0.1 eV, has 5 peaks, of which the lowest in energy and the most prominent are 3.2 at 4.5 eV, 5.3 at 5.8 eV, 4.5 at 8.2 eV and 2.3 at 10.2 eV.", "The remaining notes are on the crystal's structure and ground state.", "The crystal's relaxation moved far from the starting structure."]}, "run_times": {"this_property": ["HSE06 single point with band energies (74 atoms, 8 k-points, bands at 4 k-points): 50 s on 32 vCPUs (AMD EPYC).", "r²SCAN single point with independent-particle optics (74 atoms, 24 k-points, 459 bands, k·p interpolation between the k-points): 95 s on 16 vCPUs (AMD EPYC).", "r²SCAN single point with independent-particle optics (74 atoms, 24 k-points, 1 k-point for the optics, 158 empty bands): 66 s on 16 vCPUs (AMD EPYC).", "Together these used 70 vCPU-minutes."]}}